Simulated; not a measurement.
{"formula": "SrIrCuSi2", "space_group": "I-4m2", "property": "optical response and colour of a metal", "method": {"name": "r²SCAN", "program": "dft", "known_error": "In our tests on 21 metals, its reflectance near 633 nm missed the measured one by 4 percentage points in the median, but by 19 to 28 in copper, TiN and AuAl₂, and in an earlier test by 38 in VN."}, "notes": ["The spectrum is that of independent particles, without local fields or spin–orbit coupling. The free electrons' damping isn't calculated, but taken as 0.1 eV. The transitions between bands are smeared by 0.1 eV, and their lifetimes, which would smooth peaks and dips, are left out.", "A reflectance is a flat surface's at normal incidence, and the colour is that of its mirror reflection in daylight. They and ε are means over polarisations. The film is free-standing and has that mean ε, and the sunlight is AM1.5G. The sphere is far smaller than the wavelength, and a value for a range is a mean over photon energy. The dip is the lowest clear local minimum from 390 to 750 nm, and its place is only rough.", "r²SCAN puts the filled d bands of Cu too high, so any transitions from them begin too low, in a true metal by some tenths of an eV.", "The lowest plasmon is taken as the first energy at which ε₁ rises through zero with an ε₂ under 2, or under 5 if that zero is sharp. The strongest peak of energy loss can lie far higher. Over 8 eV ε₁ often grazes zero, so the plasmon can be many eV wide, and another zero could have counted. Its energy hasn't been tested against measurement."], "values": {"unscreened_plasma_energy_of_free_electrons_eV": 5.07, "least_unscreened_plasma_energy_over_polarisations_eV": 4.85, "polarisation_of_plasmon_and_onset": "none, as they are those of the mean ε", "lowest_plasmon_eV": 15.77, "interband_onset_eV": null, "reflectance_percent": {"450 nm": 32, "550 nm": 34, "633 nm": 59, "650 nm": 63}, "permittivity_at_633_nm": {"ε1": -5.5, "ε2": 6.3}, "dip_in_reflectance": {"wavelength_nm": 510, "reflectance_percent": 30}, "interband_ε2": {"0.5 eV": 50, "0.75 eV": 44, "1 eV": 23, "1.25 eV": 22, "1.5 eV": 12, "2 eV": 5.7, "3 eV": 8.9, "5 eV": 6.0}, "plasmonic_quality_−ε1/ε2_at_633_nm": 0.88, "colour_CIELAB": {"L*": 69, "a*": 17, "b*": 9, "C*": 19}, "sunlight_absorbed_by_an_opaque_piece_percent": 41, "daylight_through_a_10_nm_film_percent": 55, "width_of_hyperbolic_range_eV": 0.0, "absorption_of_a_small_sphere_in_water_um2_per_um3": {"400 to 700 nm": 25, "700 to 1350 nm": 6.6}, "mean_interband_ε2_from_800_to_2500_nm": 29}, "structure": {"cell": {"a": 4.133, "c": 10.33}, "sites": [["Sr", "2a", 0, 0, 0], ["Ir", "2c", 0, 0.5, 0.25], ["Cu", "2d", 0, 0.5, 0.75], ["Si", "4e", 0, 0, 0.3689]], "relaxed_in": "r²SCAN", "starting_structure": "a calculated one from the Alexandria database"}, "ground_state": {"method": "r²SCAN", "program": "dft", "energy_above_hull_meV_per_atom": 93, "magnetic_order": "none"}, "notes_on_the_results": {"notes": ["The free electrons' plasma energy is 5.07 eV (5.2 across c and 4.8 along c). The mean ε₁ first rises through zero at 2.29 eV, but with an ε₂ of 5.7 that is too damped to count as a plasmon. The lowest zero that is sharp, or has little loss, is the plasmon at 15.77 eV.", "Up to 8 eV, the mean ε₂ of the transitions between bands has a local peak of 11 at 3.3 eV. It is already over 1 at 0.3 eV, the lowest energy that is looked at, so no onset is given. A clear window, in which it stays under 1 just above the plasmon, is looked for only where the plasmon lies under 5 eV.", "At 633 nm, depending on the polarisation, it reflects 62% across c and 54% along c, a contrast of 9 points by the unrounded values.", "Between 0.5 and 5 eV, a small sphere of it in water absorbs with its most prominent peak at 2.09 eV, where its cross-section for each volume is 38 μm² per μm³ and ε is −2.0 + 5.0i for the polarisation that absorbs most. By 5 eV that cross-section has risen further, to 60. The sphere's plasmon needs ε₁ near −3.5 and a small ε₂.", "From 4.18 eV to 4.94 eV, ε₁ is negative for one polarisation and positive for another, and that is the widest of several such stretches. But to count as hyperbolic it has to be larger in size than ε₂ in both, and no such range is 0.05 eV wide. Within that stretch it comes nearest at 4.48 eV, where ε is −0.88 + 7.1i across c and 2.3 + 7.3i along c."]}, "run_times": {"this_property": ["r²SCAN single point with independent-particle optics (5 atoms, 864 k-points, 65 bands, k·p interpolation between the k-points): 91 s on 4 vCPUs (Intel Xeon)."]}}